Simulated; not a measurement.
{"formula": "Ti5C4N", "space_group": "R-3m", "property": "surface energy and work function", "of": {"face": "(0 0 0 1)", "termination": "half a plane of N, with Ti at 1.26 Å beneath it as cut"}, "method": {"name": "r²SCAN on a slab", "program": "dft", "known_error": "In our r²SCAN tests, work functions were 0.2 eV too low on average and up to 0.7 (37 faces of 16 crystals), and five elements' mean surface energies within 21% of measurement; compounds' are untested."}, "notes": ["The surface stress is rough: in our test on one face of a metal, it went from 0.8 to 1.9 N/m with the mesh and the thickness.", "The cut leaves half of one plane on each side, and a face that ends in a whole plane can have very different values.", "The cut breaks 37.3 Ti–N (2.17 Å) and 37.3 Ti–Ti (3.08 Å) bonds per nm², for the two new faces together.", "The slab is bare and stoichiometric. A learned potential (PET-OMat) chose its cut and starting positions, from which r²SCAN relaxed it. A reconstruction may have been missed, and no other thickness was tried."], "caution": "The crystal's structure or ground state is in some doubt; see the notes after the results.", "values": {"surface_energy_J_per_m2": 3.25, "work_function_eV": 5.13, "tensile_surface_stress_averaged_over_directions_N_per_m": -3.3, "outer_atoms_move_out_from_slab_middle_A": {"N": -0.27}}, "structure": {"cell": {"a": 3.049, "c": 37.266}, "sites": [["Ti", "3a", 0, 0, 0], ["Ti", "6c", 0, 0, 0.2006], ["Ti", "6c", 0, 0, 0.3996], ["C", "6c", 0, 0, 0.1011], ["C", "6c", 0, 0, 0.2997], ["N", "3b", 0, 0, 0.5]], "relaxed_in": "r²SCAN", "starting_structure": "a calculated one, made by putting other elements into a structure from the Materials Project or the Crystallography Open Database and relaxing it with the learned potential PET-OMat", "slab": {"atoms": 20, "thickness_A": 12.4, "surface_cell": {"a": 3.05, "b": 5.28, "gamma": 90.0}}}, "ground_state": {"method": "r²SCAN", "program": "dft", "energy_above_hull_meV_per_atom": 8, "magnetic_order": "none"}, "notes_on_the_results": {"notes": ["The remaining notes are on the crystal's structure and ground state.", "The crystal lies 8 meV per atom above another structure of this formula, one from Alexandria in space group Immm."]}, "run_times": {"this_property": ["The learned potential PET-OMat, first guess at the structure, which DFT may not use (10 atoms): 11 s on 4 vCPUs (Intel Xeon).", "The learned potential PET-OMat, screening and relaxations of candidate slabs, 3 runs (at most 112 atoms): from 29 s (1 face) to 2.0 min (14 faces) on 16 vCPUs, summing to 3.7 min.", "r²SCAN relaxation in a fixed cell, 6 runs (cell with vacuum): from 14 s (20 atoms, 84 k-points, 5 steps) to 3.3 min (80 atoms, 18 k-points, 6 steps) on 16 vCPUs, summing to 8.9 min.", "r²SCAN single point, 2 runs: 84 s (50 atoms, 72 k-points, cell with vacuum) and 97 s (10 atoms, 2,232 k-points) on 4 vCPUs.", "r²SCAN single point, 8 runs: from 10 s (20 atoms, 198 k-points, cell with vacuum) to 3.0 min (80 atoms, 45 k-points, cell with vacuum) on 16 vCPUs (AMD EPYC), summing to 11 min.", "Together these used 6.6 vCPU-hours.", "These runs were for 6 cuts of its faces together."]}}